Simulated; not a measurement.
{"formula": "CeOs2", "space_group": "P6_3/mmc", "property": "band gap", "method": {"name": "HSE06, without phonons or spin–orbit coupling", "program": "dft", "known_error": "In our tests HSE06 closed several narrow gaps, of up to 0.3 eV, and an optical one of 0.75 eV. A zero can also be false where the real crystal has a lower symmetry."}, "notes": ["The remaining notes are on the crystal's structure and ground state.", "r²SCAN leaves the 4f electron of trivalent Ce at the Fermi level, which can make an insulator a metal. A partly filled 4f shell has several states in r²SCAN, and a calculation can end in one that is up to 0.1 eV per atom above the lowest."], "values": {"band_gap_eV": 0.0, "band_gap_with_spin_orbit_eV": null}, "measured": ["Measured: band gap 0 eV (C14 (MgZn2 type), a metal, no gap)."], "structure": {"cell": {"a": 5.301, "c": 8.985}, "sites": [["Ce", "4f", "1/3", "2/3", 0.0704], ["Os", "2a", 0, 0, 0], ["Os", "6h", 0.8297, 0.6594, 0.25]], "relaxed_in": "r²SCAN", "starting_structure": "a calculated one from the Materials Project"}, "ground_state": {"method": "r²SCAN", "program": "dft", "energy_above_hull_meV_per_atom": 0, "band_gap_eV": 0.0, "band_gap_with_spin_orbit_eV": 0.0, "magnetic_order": "none"}, "notes_on_the_results": {"notes": ["HSE06 with spin–orbit coupling wasn't run, since so plain a metal would have no gap with it either."]}, "run_times": {"this_property": ["HSE06 single point with band energies (12 atoms, 75 k-points, bands at 12 k-points): 4.2 min on 16 vCPUs (AMD EPYC)."]}}